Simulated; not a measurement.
{"formula": "Cu2HfTe2Se", "space_group": "C2/m", "property": "orbital make-up of the electronic states", "method": {"name": "r²SCAN, with Löwdin's projections of the states", "program": "our DFT code", "known_error": "In our tests on 61 crystals, our DFT code and VASP agreed within 0.05 eV on a centre and 1 point on a share nine times in ten, but another choice of orbitals often changes a share by 10 to 60% of itself, and typically moves a centre by 0.1 eV, or by 0.3 for an early metal's d and 0.7 for a metal's p."}, "notes": ["Our DFT code projects the states on free atoms' orbitals, made orthogonal by Löwdin's method, and our own script averages over energy, so counts and shares are approximate.", "A shell's centre is the mean energy of the middle 80% of its filled states, over all its element's atoms, and its marks are the means around their 10% and 90% points. Its count includes its share of the bonds, so a formally empty shell has one too.", "Energies are from the valence-band top, and states are counted down to −12 eV, or −17 for Hf 5d, Te 5s, Te 5p and Se 4p. A shell may have gaps between its marks, so its centre is a mean and needn't be a level. Weight in a distant band can pull a mark far out, and the centre too.", "The shares of the highest filled and the lowest empty state are means over any states that are degenerate with them. Those within 0.3 eV can differ, since a flatter band nearby can outweigh that state.", "The rest of the states lies in shells that aren't named, such as most elements' outer s, or in no orbital, as between the atoms. Most metals' empty p shells aren't projected on, so their neighbours' counts and shares take in part of that weight.", "These states are calculated without spin–orbit coupling, which would split Hf 5d, Se 4p and Te 5p.", "The remaining notes are on the crystal's structure and ground state.", "r²SCAN puts Cu's and Ag's filled d levels too high, so such a compound's gap is typically 0.6 to 1.1 eV too narrow, and can close."], "values": {"filled_shells": {"Cu 3d": {"electrons_per_atom": 9.8, "centre_eV": -2.93, "lower_mark_eV": -4.2, "upper_mark_eV": -1.7}, "Hf 5d": {"electrons_per_atom": 2.9, "centre_eV": null, "lower_mark_eV": null, "upper_mark_eV": -1.1}, "Te 5s": {"electrons_per_atom": 1.8, "centre_eV": -11.79, "lower_mark_eV": -12.6, "upper_mark_eV": -7.8}, "Te 5p": {"electrons_per_atom": 4.5, "centre_eV": -3.34, "lower_mark_eV": -5.7, "upper_mark_eV": -1.1}, "Se 4p": {"electrons_per_atom": 4.6, "centre_eV": -3.9, "lower_mark_eV": -5.5, "upper_mark_eV": -1.6}}, "shares_within_0.3_eV_of_the_valence_band_top_percent": {"Te 5p": 52, "Cu 3d": 21, "Hf 5d": 16, "Se 4p": 7, "the rest": 3}, "shares_within_0.3_eV_of_the_conduction_band_bottom_percent": {"Hf 5d": 68, "Se 4p": 8, "Te 5p": 6, "Cu 3d": 5, "Te 5s": 2, "the rest": 11}, "shares_of_the_highest_filled_state_percent": {"Te 5p": 56, "Cu 3d": 19, "Hf 5d": 14, "Se 4p": 9, "the rest": 2}, "shares_of_the_lowest_empty_state_percent": {"Hf 5d": 71, "Se 4p": 10, "Cu 3d": 4, "Te 5p": 3, "Te 5s": 2, "the rest": 11}}, "structure": {"cell": {"a": 19.885, "b": 4.021, "c": 7.238, "beta": 98.39}, "sites": [["Cu", "4i", 0.0451, 0, 0.1569], ["Cu", "4i", 0.287, 0, 0.5761], ["Hf", "4i", 0.3579, 0, 0.9488], ["Te", "4i", 0.2498, 0, 0.2166], ["Te", "4i", 0.419, 0, 0.6294], ["Se", "4i", 0.083, 0, 0.854]], "relaxed_in": "r²SCAN", "starting_structure": "a calculated one from the Open Quantum Materials Database"}, "ground_state": {"method": "r²SCAN", "program": "our DFT code", "energy_above_hull_meV_per_atom": 14, "magnetic_order": "none"}, "notes_on_the_results": {"notes": ["Part of Hf 5d lies far down, among the s bands, which pull its lower mark down to −9.1 eV, and can pull its centre too, which comes out at −3.44 eV, so neither is given as a value."]}, "run_times": {"this_property": ["Our DFT code, r²SCAN single point with density of states (12 atoms, 256 k-points, 1,568-point k-mesh for the density of states): 1.7 min on 16 vCPUs (AMD EPYC)."]}}